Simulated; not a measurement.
{"material": "amorphous Sn₅₇Si₂₉W₁₄ oxide", "nominal_atomic_percent": {"O": 68.15, "Si": 9.24, "Sn": 18.15, "W": 4.46}, "how_its_cells_were_made": "The learned potential PET-MAD-S 1.6 cooled 6 melts of about 100 atoms (starting temperature 3700 to 4400 K) at 82 to 96 K/ps, with its pressure corrected to DFT's, to 45% of their starting temperature, and then to 300 K in a few ps. VASP, in r²SCAN+rVV10 without spin, then relaxed each glass's atoms and volume at 0 K. Springs kept the hot anions from pairing. So fast a quench leaves more disorder than a real glass has, and the composition may really crystallise or unmix.", "cell": "Number 1 of 6. One cell's values scatter about the glass's.", "atoms_in_the_cell": {"O": 69, "Si": 9, "Sn": 18, "W": 5}, "structure": {"method": "A learned potential's quench, last relaxed in r²SCAN+rVV10 by our DFT code.", "cubic_cell_side_angstrom": 11.167, "positions_angstrom": {"O": [[4.97, 0.44, 0.76], [9.0, 1.01, 1.4], [9.16, 7.96, 10.56], [5.87, 4.3, 0.38], [2.29, 6.97, 4.33], [4.71, 6.81, 10.65], [9.42, 6.77, 7.8], [8.27, 10.21, 4.92], [6.52, 10.24, 9.78], [3.38, 3.7, 10.89], [6.94, 0.7, 2.89], [9.43, 1.4, 3.91], [8.04, 5.09, 10.09], [10.17, 4.22, 3.75], [5.36, 8.64, 7.62], [5.95, 4.06, 5.05], [8.17, 9.28, 7.72], [10.94, 5.67, 10.36], [0.3, 4.06, 6.05], [4.14, 5.4, 2.08], [10.49, 9.32, 8.92], [7.77, 3.12, 2.77], [8.16, 9.82, 0.58], [0.49, 9.5, 3.99], [1.89, 5.87, 0.73], [3.56, 0.33, 7.13], [1.72, 3.74, 2.51], [2.7, 10.89, 2.37], [3.76, 2.59, 1.87], [0.5, 2.97, 10.47], [1.34, 1.72, 4.54], [10.75, 0.51, 10.67], [7.22, 2.87, 7.76], [9.48, 3.6, 1.06], [10.88, 10.21, 1.58], [0.52, 7.77, 1.9], [9.32, 1.95, 6.41], [4.16, 2.94, 6.99], [4.68, 1.61, 9.22], [9.69, 3.09, 8.75], [7.67, 5.7, 3.4], [6.82, 1.95, 10.71], [5.52, 4.82, 8.91], [3.38, 8.87, 5.48], [0.66, 6.09, 7.87], [9.46, 8.44, 2.92], [5.65, 9.99, 4.72], [1.14, 8.01, 10.45], [6.76, 6.78, 0.93], [0.91, 0.12, 8.51], [10.45, 10.65, 6.55], [2.23, 2.2, 8.58], [9.37, 6.07, 1.55], [2.35, 0.84, 10.98], [7.17, 7.84, 5.26], [6.85, 5.78, 6.77], [0.37, 1.59, 1.81], [4.54, 6.4, 5.76], [10.89, 6.85, 5.38], [9.06, 4.52, 6.62], [4.92, 7.4, 3.53], [6.46, 0.29, 7.06], [5.25, 9.14, 0.83], [6.78, 7.35, 9.35], [8.61, 0.43, 8.75], [3.56, 9.71, 9.91], [2.96, 8.2, 1.22], [7.0, 9.0, 2.78], [1.15, 8.92, 7.17]], "Si": [[1.56, 7.47, 0.72], [7.07, 9.28, 4.4], [10.53, 0.55, 1.13], [8.3, 1.57, 2.78], [10.93, 9.0, 2.64], [3.64, 1.75, 7.92], [0.18, 10.08, 7.74], [3.78, 7.42, 4.77], [8.81, 3.13, 7.42]], "Sn": [[1.25, 8.34, 5.31], [4.95, 2.38, 0.14], [10.75, 2.52, 4.86], [3.4, 10.27, 0.63], [6.57, 10.59, 1.46], [6.65, 1.02, 8.98], [4.83, 7.27, 1.51], [5.72, 4.08, 7.0], [9.89, 4.1, 10.41], [7.44, 7.51, 7.41], [10.74, 7.33, 9.39], [2.11, 1.6, 2.71], [4.81, 10.16, 6.46], [5.19, 8.65, 9.66], [8.43, 7.85, 1.35], [6.27, 5.99, 4.76], [8.58, 9.75, 9.72], [8.52, 11.07, 6.65]], "W": [[6.33, 5.54, 10.35], [2.84, 4.43, 1.32], [1.1, 1.4, 9.86], [8.92, 4.61, 2.54], [10.67, 5.6, 6.64]]}}, "density": {"method": "The volume that VASP's r²SCAN+rVV10 gave after the learned potential's quench.", "known_error": "It was 4% from the measured density (root mean square) in 45 oxide glasses and dense films.", "g_per_cm3": 5.26}, "thermal_conductivity": {"method": "Calculated by the harmonic theory of Allen and Feldman, in r²SCAN+rVV10 without spin, by our plane-wave PAW DFT code. That relaxed the cell's atoms again at its volume, to 0.003 eV/Å, and found its force constants by perturbation theory, at 500 eV and Γ. They were interpolated to 4×4×4 wavevectors, with the long-ranged forces of the Born charges. A mode's diffusivity sums its couplings to the others by the heat flux, and we gave that sum's delta function a Gaussian's standard deviation of 1.2 meV, which is four spacings of the lower half of the modes. The modes have Bose–Einstein statistics, and the structure is frozen at every temperature. Anharmonicity, the long free paths of sound waves, any electrons' heat and a film's interfaces are left out.", "known_error": "It usually reads low, and it failed its check on films. For about 55 bulk oxide glasses at room temperature, it gave a median 0.8 of the measured value, and 0.65 to 1.1 for eight in ten. About a quarter of those were measured as diffusivities, which we multiplied by our own heat capacities. For 19 oxide and nitride films the median was 0.8 too, but that range was 0.5 to 1.6, and it predicted the changes between one laboratory's films no better than assuming none. In–Zn and In–Ga–Zn oxides read 0.45 to 0.75, and no oxide of Hf or Zr could be checked. Other temperatures are nearly unchecked, and the cold values can be much lower still, as Si₃N₄'s was at 100 K.", "at_300_k_w_per_m_k": 0.573, "along_x_y_and_z_at_300_k_w_per_m_k": [0.52, 0.675, 0.522], "by_temperature_w_per_m_k": {"100 K": 0.329, "150 K": 0.427, "200 K": 0.492, "250 K": 0.539, "300 K": 0.573, "400 K": 0.617, "500 K": 0.643, "600 K": 0.66}}, "dielectric_response": {"method": "Perturbation theory in r²SCAN+rVV10 by our DFT code, on a shifted 2×2×2 mesh, with the ions' part from the harmonic modes at Γ. One soft mode can dominate that part in a cell.", "known_error": "These weren't themselves checked against measurements. In 356 oxide cells both constants were a median 2% above those of a method in VASP, whose static constant erred by about 25% against measured oxides. That one was 1.6 to 1.8 times too high for five of nine films with much La or Zr, and only 0.4 to 0.6 of the four highest measured constants, those of Nb₂O₅, SrTa₂O₆, LaLuO₃ and a bismuth borate.", "electronic_dielectric_constant": 3.46, "static_dielectric_constant": 9.77, "mean_born_charges_e": {"O": -1.89, "Si": 3.49, "Sn": 4.04, "W": 5.21}}, "run_times": ["r²SCAN+rVV10 relaxation, perturbation theory with a field and Allen–Feldman sums in our DFT code (101 atoms): 698 s on 16 vCPUs (AMD EPYC)."]}